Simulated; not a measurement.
{"series": "addition to dangling bonds, as the site's atoms change (reaction: C₂H₄(g) → C₂H₄*; crystal: Si; face: (001)-2×1; cover of the other sites: none; site: the two atoms of one dimer)", "what_changes": "the site's atoms", "about": "These values are gathered from the members' own records, and the series may have further members that aren't given here. A pair of members is compared in the methods that have both. The methods disagree on it if two put it in opposite orders, each by more than any stated margin, and it's otherwise too close to tell if one is within that margin. Signs are counted likewise. A percentage is null where the mean size is within the margin. Agreement between methods doesn't show that they're right.", "quantities": [{"quantity": "the barrier from the lowest earlier minimum on the surface to the saddle, in eV", "methods_and_checks": ["Plane-wave PAW DFT on slabs in the DFT code, with no zero-point terms. A learned potential proposed the structures, r²SCAN+rVV10 converged them, and any other method is a single point on those. This sort of step missed our check against measurements. Against the measured activation energy of acetylene's sticking on Si(001), with zero-point terms added and the lowest of our mechanisms, r²SCAN+rVV10 was 0.50 eV too low (311% of its size). On the same structures the error was 0.48 eV (302%) in HSE06-D3(BJ), 0.41 eV (255%) in rev-vdW-DF2, 0.01 eV (6%) in RPBE. An apparent activation energy of sticking is only a rough measure of the saddle's energy from the gas. RPBE has no dispersion term, so can put a state that dispersion binds, as it does a large adsorbed molecule, far too high. The methods' agreement is therefore also counted without it."], "members": [{"member": "at the two atoms of one dimer (bare Ge and bare Ge)", "r²SCAN+rVV10": 0.29, "HSE06-D3(BJ)": 0.36, "rev-vdW-DF2": 0.31, "RPBE": 0.26}, {"member": "at the two atoms of one dimer (bare Si and bare Si)", "r²SCAN+rVV10": 0.07, "HSE06-D3(BJ)": 0.1, "rev-vdW-DF2": 0.09, "RPBE": 0.04}], "agreement": {"margin": 0.03, "all methods but RPBE": {"on_each_member's_sign": {"agree": 2, "disagree": 0}, "on_each_pair's_order": {"agree": 1, "disagree": 0}}, "all methods": {"on_each_member's_sign": {"agree": 2, "disagree": 0}, "on_each_pair's_order": {"agree": 1, "disagree": 0}}, "HSE06-D3(BJ) against r²SCAN+rVV10": {"on_each_member's_sign": {"agree": 2, "disagree": 0}, "on_each_pair's_order": {"agree": 1, "disagree": 0}, "mean_difference": 0.05, "mean_absolute_difference_as_percent_of_the_mean_size": 27.8, "mean_absolute_difference_in_changes_between_members_as_percent_of_their_mean_size": 18.2}, "rev-vdW-DF2 against r²SCAN+rVV10": {"on_each_member's_sign": {"agree": 2, "disagree": 0}, "on_each_pair's_order": {"agree": 1, "disagree": 0}, "mean_difference": 0.02, "mean_absolute_difference_as_percent_of_the_mean_size": 11.1, "mean_absolute_difference_in_changes_between_members_as_percent_of_their_mean_size": 0.0}, "RPBE against r²SCAN+rVV10": {"on_each_member's_sign": {"agree": 2, "disagree": 0}, "on_each_pair's_order": {"agree": 1, "disagree": 0}, "mean_difference": -0.03, "mean_absolute_difference_as_percent_of_the_mean_size": 16.7, "mean_absolute_difference_in_changes_between_members_as_percent_of_their_mean_size": 0.0}}}, {"quantity": "the largest rise on the whole way from the reactants to the products, any desorption included, in eV", "methods_and_checks": ["Plane-wave PAW DFT on slabs in the DFT code, with no zero-point terms. A learned potential proposed the structures, r²SCAN+rVV10 converged them, and any other method is a single point on those. This sort of step missed our check against measurements. Against the measured activation energy of acetylene's sticking on Si(001), with zero-point terms added and the lowest of our mechanisms, r²SCAN+rVV10 was 0.50 eV too low (311% of its size). On the same structures the error was 0.48 eV (302%) in HSE06-D3(BJ), 0.41 eV (255%) in rev-vdW-DF2, 0.01 eV (6%) in RPBE. An apparent activation energy of sticking is only a rough measure of the saddle's energy from the gas. RPBE has no dispersion term, so can put a state that dispersion binds, as it does a large adsorbed molecule, far too high. The methods' agreement is therefore also counted without it."], "members": [{"member": "at the two atoms of one dimer (bare Ge and bare Ge)", "r²SCAN+rVV10": 0.29, "HSE06-D3(BJ)": 0.36, "rev-vdW-DF2": 0.31, "RPBE": 0.26}, {"member": "at the two atoms of one dimer (bare Si and bare Si)", "r²SCAN+rVV10": 0.07, "HSE06-D3(BJ)": 0.1, "rev-vdW-DF2": 0.09, "RPBE": 0.04}], "agreement": {"margin": 0.03, "all methods but RPBE": {"on_each_member's_sign": {"agree": 2, "disagree": 0}, "on_each_pair's_order": {"agree": 1, "disagree": 0}}, "all methods": {"on_each_member's_sign": {"agree": 2, "disagree": 0}, "on_each_pair's_order": {"agree": 1, "disagree": 0}}, "HSE06-D3(BJ) against r²SCAN+rVV10": {"on_each_member's_sign": {"agree": 2, "disagree": 0}, "on_each_pair's_order": {"agree": 1, "disagree": 0}, "mean_difference": 0.05, "mean_absolute_difference_as_percent_of_the_mean_size": 27.8, "mean_absolute_difference_in_changes_between_members_as_percent_of_their_mean_size": 18.2}, "rev-vdW-DF2 against r²SCAN+rVV10": {"on_each_member's_sign": {"agree": 2, "disagree": 0}, "on_each_pair's_order": {"agree": 1, "disagree": 0}, "mean_difference": 0.02, "mean_absolute_difference_as_percent_of_the_mean_size": 11.1, "mean_absolute_difference_in_changes_between_members_as_percent_of_their_mean_size": 0.0}, "RPBE against r²SCAN+rVV10": {"on_each_member's_sign": {"agree": 2, "disagree": 0}, "on_each_pair's_order": {"agree": 1, "disagree": 0}, "mean_difference": -0.03, "mean_absolute_difference_as_percent_of_the_mean_size": 16.7, "mean_absolute_difference_in_changes_between_members_as_percent_of_their_mean_size": 0.0}}}, {"quantity": "the saddle's energy from the gas, in eV", "methods_and_checks": ["Plane-wave PAW DFT on slabs in the DFT code, with no zero-point terms. A learned potential proposed the structures, r²SCAN+rVV10 converged them, and any other method is a single point on those. This sort of step missed our check against measurements. Against the measured activation energy of acetylene's sticking on Si(001), with zero-point terms added and the lowest of our mechanisms, r²SCAN+rVV10 was 0.50 eV too low (311% of its size). On the same structures the error was 0.48 eV (302%) in HSE06-D3(BJ), 0.41 eV (255%) in rev-vdW-DF2, 0.01 eV (6%) in RPBE. An apparent activation energy of sticking is only a rough measure of the saddle's energy from the gas. RPBE has no dispersion term, so can put a state that dispersion binds, as it does a large adsorbed molecule, far too high. The methods' agreement is therefore also counted without it."], "members": [{"member": "at the two atoms of one dimer (bare Ge and bare Ge)", "r²SCAN+rVV10": -0.54, "HSE06-D3(BJ)": -0.49, "rev-vdW-DF2": -0.39, "RPBE": 0.1}, {"member": "at the two atoms of one dimer (bare Si and bare Si)", "r²SCAN+rVV10": -0.79, "HSE06-D3(BJ)": -0.77, "rev-vdW-DF2": -0.66, "RPBE": -0.16}], "agreement": {"margin": 0.03, "all methods but RPBE": {"on_each_member's_sign": {"agree": 2, "disagree": 0}, "on_each_pair's_order": {"agree": 1, "disagree": 0}}, "all methods": {"on_each_member's_sign": {"agree": 1, "disagree": 1}, "on_each_pair's_order": {"agree": 1, "disagree": 0}}, "HSE06-D3(BJ) against r²SCAN+rVV10": {"on_each_member's_sign": {"agree": 2, "disagree": 0}, "on_each_pair's_order": {"agree": 1, "disagree": 0}, "mean_difference": 0.035, "mean_absolute_difference_as_percent_of_the_mean_size": 5.3, "mean_absolute_difference_in_changes_between_members_as_percent_of_their_mean_size": 12.0}, "rev-vdW-DF2 against r²SCAN+rVV10": {"on_each_member's_sign": {"agree": 2, "disagree": 0}, "on_each_pair's_order": {"agree": 1, "disagree": 0}, "mean_difference": 0.14, "mean_absolute_difference_as_percent_of_the_mean_size": 21.1, "mean_absolute_difference_in_changes_between_members_as_percent_of_their_mean_size": 8.0}, "RPBE against r²SCAN+rVV10": {"on_each_member's_sign": {"agree": 1, "disagree": 1}, "on_each_pair's_order": {"agree": 1, "disagree": 0}, "mean_difference": 0.635, "mean_absolute_difference_as_percent_of_the_mean_size": 95.5, "mean_absolute_difference_in_changes_between_members_as_percent_of_their_mean_size": 4.0}}}, {"quantity": "the adsorption energy, in eV", "methods_and_checks": ["Plane-wave PAW DFT on slabs in the DFT code, with no zero-point terms. A learned potential proposed the structures, r²SCAN+rVV10 converged them, and any other method is a single point on those. This sort of step missed our check against measurements. Against the measured activation energy of acetylene's sticking on Si(001), with zero-point terms added and the lowest of our mechanisms, r²SCAN+rVV10 was 0.50 eV too low (311% of its size). On the same structures the error was 0.48 eV (302%) in HSE06-D3(BJ), 0.41 eV (255%) in rev-vdW-DF2, 0.01 eV (6%) in RPBE. An apparent activation energy of sticking is only a rough measure of the saddle's energy from the gas. RPBE has no dispersion term, so can put a state that dispersion binds, as it does a large adsorbed molecule, far too high. The methods' agreement is therefore also counted without it."], "members": [{"member": "at the two atoms of one dimer (bare Ge and bare Ge)", "r²SCAN+rVV10": -0.83, "HSE06-D3(BJ)": -0.84, "rev-vdW-DF2": -0.7, "RPBE": -0.16}, {"member": "at the two atoms of one dimer (bare Si and bare Si)", "r²SCAN+rVV10": -0.86, "HSE06-D3(BJ)": -0.87, "rev-vdW-DF2": -0.74, "RPBE": -0.2}], "agreement": {"margin": 0.03, "all methods but RPBE": {"on_each_member's_sign": {"agree": 2, "disagree": 0}, "on_each_pair's_order": {"agree": 0, "disagree": 0, "too_close_to_tell": 1}}, "all methods": {"on_each_member's_sign": {"agree": 2, "disagree": 0}, "on_each_pair's_order": {"agree": 0, "disagree": 0, "too_close_to_tell": 1}}, "HSE06-D3(BJ) against r²SCAN+rVV10": {"on_each_member's_sign": {"agree": 2, "disagree": 0}, "on_each_pair's_order": {"agree": 0, "disagree": 0, "too_close_to_tell": 1}, "mean_difference": -0.01, "mean_absolute_difference_as_percent_of_the_mean_size": 1.2, "mean_absolute_difference_in_changes_between_members_as_percent_of_their_mean_size": 0.0}, "rev-vdW-DF2 against r²SCAN+rVV10": {"on_each_member's_sign": {"agree": 2, "disagree": 0}, "on_each_pair's_order": {"agree": 0, "disagree": 0, "too_close_to_tell": 1}, "mean_difference": 0.125, "mean_absolute_difference_as_percent_of_the_mean_size": 14.8, "mean_absolute_difference_in_changes_between_members_as_percent_of_their_mean_size": 33.3}, "RPBE against r²SCAN+rVV10": {"on_each_member's_sign": {"agree": 2, "disagree": 0}, "on_each_pair's_order": {"agree": 0, "disagree": 0, "too_close_to_tell": 1}, "mean_difference": 0.665, "mean_absolute_difference_as_percent_of_the_mean_size": 78.7, "mean_absolute_difference_in_changes_between_members_as_percent_of_their_mean_size": 33.3}}}, {"quantity": "the reaction energy, in eV", "methods_and_checks": ["Plane-wave PAW DFT on slabs in the DFT code, with no zero-point terms. A learned potential proposed the structures, r²SCAN+rVV10 converged them, and any other method is a single point on those. This sort of step missed our check against measurements. Against the measured activation energy of acetylene's sticking on Si(001), with zero-point terms added and the lowest of our mechanisms, r²SCAN+rVV10 was 0.50 eV too low (311% of its size). On the same structures the error was 0.48 eV (302%) in HSE06-D3(BJ), 0.41 eV (255%) in rev-vdW-DF2, 0.01 eV (6%) in RPBE. An apparent activation energy of sticking is only a rough measure of the saddle's energy from the gas. RPBE has no dispersion term, so can put a state that dispersion binds, as it does a large adsorbed molecule, far too high. The methods' agreement is therefore also counted without it."], "members": [{"member": "at the two atoms of one dimer (bare Ge and bare Ge)", "r²SCAN+rVV10": -1.46, "HSE06-D3(BJ)": -1.47, "rev-vdW-DF2": -1.12, "RPBE": -0.62}, {"member": "at the two atoms of one dimer (bare Si and bare Si)", "r²SCAN+rVV10": -2.34, "HSE06-D3(BJ)": -2.36, "rev-vdW-DF2": -2.07, "RPBE": -1.59}], "agreement": {"margin": 0.03, "all methods but RPBE": {"on_each_member's_sign": {"agree": 2, "disagree": 0}, "on_each_pair's_order": {"agree": 1, "disagree": 0}}, "all methods": {"on_each_member's_sign": {"agree": 2, "disagree": 0}, "on_each_pair's_order": {"agree": 1, "disagree": 0}}, "HSE06-D3(BJ) against r²SCAN+rVV10": {"on_each_member's_sign": {"agree": 2, "disagree": 0}, "on_each_pair's_order": {"agree": 1, "disagree": 0}, "mean_difference": -0.015, "mean_absolute_difference_as_percent_of_the_mean_size": 0.8, "mean_absolute_difference_in_changes_between_members_as_percent_of_their_mean_size": 1.1}, "rev-vdW-DF2 against r²SCAN+rVV10": {"on_each_member's_sign": {"agree": 2, "disagree": 0}, "on_each_pair's_order": {"agree": 1, "disagree": 0}, "mean_difference": 0.305, "mean_absolute_difference_as_percent_of_the_mean_size": 16.1, "mean_absolute_difference_in_changes_between_members_as_percent_of_their_mean_size": 8.0}, "RPBE against r²SCAN+rVV10": {"on_each_member's_sign": {"agree": 2, "disagree": 0}, "on_each_pair's_order": {"agree": 1, "disagree": 0}, "mean_difference": 0.795, "mean_absolute_difference_as_percent_of_the_mean_size": 41.8, "mean_absolute_difference_in_changes_between_members_as_percent_of_their_mean_size": 10.2}}}]}